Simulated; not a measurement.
{"formula": "CoAuSnSe3", "space_group": "Cmcm", "property": "electric field gradients and quadrupole couplings", "method": {"name": "r²SCAN", "program": "dft", "known_error": "These runs use the DFT code's usual PAW data, as the ground state did."}, "notes": ["The gradients are for atoms at rest. Vzz is the tensor's principal value of largest size. A coupling is the size of eQVzz/h, for the isotope's tabulated quadrupole moment Q (Stone, IAEA, INDC(NDS)-0833, 2021). A site's number counts its element's sites in the structure's order.", "Spin–orbit coupling is left out, which can move the gradients at and beside Au and Sn. In our tests it moved some heavy elements' by next to nothing, and Bi's in Bi₂Se₃ by over half.", "The gradients are those of the magnetic state, whose order, uneven filling of the orbitals or slight distortion can give a site a gradient or an asymmetry that the structure's symmetry forbids. Where it makes a site's atoms differ, the largest is given. An NQR line leaves out the hyperfine field of that order, which would split it.", "The remaining notes are on the crystal's structure and ground state.", "Without a U, r²SCAN can turn an insulating sulfide or selenide with moments into a metal, as r²SCAN did GaV₄S₈ in our tests, though most such metals had no gap in HSE06 either.", "r²SCAN can give a metal moments that are too large, or that the real one lacks, and can choose the wrong order."], "caution": "Some of these results are doubtful; see the notes after them.", "structure": {"cell": {"a": 3.716, "b": 13.927, "c": 10.082}, "sites": [["Co", "4a", 0, 0, 0], ["Au", "4c", 0, 0.3302, 0.25], ["Sn", "4c", 0, 0.6782, 0.25], ["Se", "4c", 0, 0.036, 0.25], ["Se", "8f", 0, 0.3889, 0.0172]], "relaxed_in": "r²SCAN", "starting_structure": "a calculated one from the Open Quantum Materials Database"}, "values": {"sites": {"Co": {"Vzz_1e21_V_per_m2": 2.01, "asymmetry": 0.47, "isotope": "59Co", "quadrupole_coupling_size_MHz": 20.4, "highest_NQR_line_MHz": 4.27}, "Au": {"Vzz_1e21_V_per_m2": -32.5, "asymmetry": 0.07, "Vzz_axis": "along c", "isotope": "197Au", "quadrupole_coupling_size_MHz": 430, "highest_NQR_line_MHz": 215}, "Sn": {"Vzz_1e21_V_per_m2": -12.6, "asymmetry": 0.93}, "Se1": {"Vzz_1e21_V_per_m2": -7.86, "asymmetry": 0.44}, "Se2": {"Vzz_1e21_V_per_m2": 10.2, "asymmetry": 0.76}}}, "ground_state": {"method": "r²SCAN", "program": "dft", "energy_above_hull_meV_per_atom": 90, "magnetic_order": "antiferromagnetic"}, "notes_on_the_results": {"notes": ["By Löwdin's projections in the DFT code, Au's d orbitals hold 9.64 electrons, and dxy + dx²−y² − (dxz + dyz)/2 − dz² is +0.12, with z along the axis of Vzz. These counts move charge from anions to cations, so they compare only between sites with like neighbours, and to about 0.03 electron. A positive imbalance makes Vzz more positive, but uneven p orbitals, which aren't counted, often outweigh it.", "The gradient at Au is less sure than the known error says. Those of linear gold(I) were 11 to 38% too small, and those of square-planar gold(III) up to 1.9 mm/s off, most of all where the measured one is near zero.", "At Co, Sn, Se1 and Se2, a coarser mesh of k-points may change the gradient by up to a quarter, or by 0.04 × 10²¹ V/m² where it is small.", "Where the asymmetry is near 1, Vzz's sign and axis say little."]}, "run_times": {"this_property": ["r²SCAN single point with electric field gradients (24 atoms, 392 k-points, spin-polarised): 6.8 min on 16 vCPUs (Intel Xeon).", "r²SCAN single point with electric field gradients on a coarser k-mesh as a check (24 atoms, 192 k-points, spin-polarised): 4.0 min on 16 vCPUs (Intel Xeon).", "r²SCAN single point (24 atoms, 240 k-points, spin-polarised): 4.3 min on 16 vCPUs (AMD EPYC).", "Together these used 4.0 vCPU-hours."]}}